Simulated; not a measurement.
{"formula": "Rb2ZnCl2F2", "space_group": "I4/mmm", "property": "relaxed structure and formation energy", "method": {"name": "r²SCAN", "program": "dft", "known_error": "On oxides and halides in our tests, it missed measured formation enthalpies by 0.07 eV per atom and volumes by 1% on average. Its competing phases and elements may have used any of our builds. Put on one zero, their energies agreed within 0.13 meV per atom in nine of ten, but about one magnetic run in fifty ended in another state."}, "notes": ["A learned potential took the relaxation's first steps, and DFT finished it. No distortion of lower symmetry was looked for, except any that an order of spins or orbitals brings, so the crystal may be unstable against one.", "The hull is built from a list of measured and predicted phases of these elements, in the same method. Most of those were relaxed by a learned potential and then loosely by DFT, which in a few left the potential's cell as it was.", "The formation energy is relative to bcc Rb, hcp Zn, Cl₂ molecules and F₂ molecules.", "Our list of phases has no other structure of this formula, so none was compared.", "The gap of a halide in r²SCAN is typically 25 to 35% too narrow, by our tests."], "values": {"formation_energy_eV_per_atom": -2.364, "energy_above_hull_meV_per_atom": 50, "cohesive_energy_eV_per_atom": 3.41, "band_gap_eV": 4.82, "gap_is_direct": false, "least_direct_gap_eV": 5.07, "density_g_per_cm3": 3.79, "volume_Å3_per_atom": 21.63, "magnetic_order": "none", "dimensions_of_bonding": 3, "is_polar": false, "nearest_neighbours_Å": {"Zn–F": 2.23, "Zn–Cl": 2.33, "Rb–F": 2.92}, "neighbours": {"Rb": "4 F at 2.92 Å and 5 Cl (4 at 3.18 and 1 at 3.41 Å)", "Zn": "4 F at 2.23 Å and 2 Cl at 2.33 Å [ZnF₄Cl₂ octahedron, uneven bonds]", "Cl": "1 Zn at 2.33 Å and 5 Rb (4 at 3.18 and 1 at 3.41 Å)", "F": "2 Zn at 2.23 Å (180° apart) and 4 Rb at 2.92 Å"}, "shortest_distances_of_other_pairs_Å": {"Rb–Zn": 3.67, "Rb–Rb": 3.76}, "lowest_mixture_of_other_formulas": [{"formula": "RbZnF3", "space_group": "Pm-3m", "share_of_atoms": 0.476, "formation_energy_eV_per_atom": -2.817, "structure_is_by_analogy": true}, {"formula": "Rb3ZnCl5", "space_group": "I4/mcm", "share_of_atoms": 0.429, "formation_energy_eV_per_atom": -2.008, "structure_is_by_analogy": true}, {"formula": "RbCl", "space_group": "Fm-3m", "share_of_atoms": 0.095, "formation_energy_eV_per_atom": -2.225, "structure_is_from": "the Materials Project"}], "energy_above_that_mixture_meV_per_atom": 50}, "structure": {"cell": {"a": 4.458, "c": 15.236}, "sites": [["Rb", "4e", 0, 0, 0.3767], ["Zn", "2a", 0, 0, 0], ["Cl", "4e", 0, 0, 0.1531], ["F", "4c", 0, 0.5, 0]], "relaxed_in": "r²SCAN", "before_relaxation": {"source": "a calculated one from the Alexandria database", "space_group": "I4/mmm", "cell": {"a": 4.54, "c": 15.532}, "sites": [["Rb", "4e", 0, 0, 0.3758], ["Zn", "2a", 0, 0, 0], ["Cl", "4e", 0, 0, 0.1504], ["F", "4c", 0, 0.5, 0]]}}, "notes_on_the_results": {"notes": ["Through its 2 Cl and 4 F, Zn shares corners with 4 Zn (Zn–F–Zn 180°). That count leaves out Rb.", "No moments survive from a start with parallel spins.", "The band gap is indirect, from the zone-boundary point k = (0.5, 0.5, 0) to Γ. The least direct gap lies at Γ. Here k is in the reciprocal axes of the conventional cell."]}, "run_times": {"relaxation_and_ground_state": ["The learned potential PET-MAD, first guess at the structure, which DFT may not use (7 atoms): 12 s on 4 vCPUs (Intel Xeon).", "r²SCAN single point, 2 runs (7 atoms): 8 s (243 k-points) and 11 s (75 k-points, spin-polarised) on 4 vCPUs (Intel Xeon).", "r²SCAN relaxation (7 atoms, 75 k-points, 5 steps): 12 s on 4 vCPUs (Intel Xeon).", "r²SCAN single point with band energies, 2 runs (7 atoms, 75 k-points): 6 s (bands at 7 k-points) and 15 s (bands at 55 k-points) on 4 vCPUs (Intel Xeon).", "Together these used 4.3 vCPU-minutes."]}}